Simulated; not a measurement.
{"formula": "La2Cu3AuSn4", "space_group": "P-4m2", "property": "relaxed structure and formation energy", "method": {"name": "r²SCAN", "program": "dft", "known_error": "On alloys and other crystals with few anions or none in our tests, it missed measured formation enthalpies by 0.05 eV per atom and volumes by 1.5% on average. Its competing phases and elements may have used any of our builds. Put on one zero, their energies agreed within 0.13 meV per atom in nine of ten, but about one magnetic run in fifty ended in another state."}, "notes": ["A learned potential took the relaxation's first steps, and DFT finished it. No distortion of lower symmetry was looked for, except any that an order of spins or orbitals brings, so the crystal may be unstable against one.", "The values with spin–orbit coupling rest on a further run, with no atom moved. All the others leave it out.", "The hull is built from a list of measured and predicted phases of these elements, in the same method. Most of those were relaxed by a learned potential and then loosely by DFT, which in a few left the potential's cell as it was.", "In our tests the cohesive energies of 22 transition metals missed by 0.4 eV per atom on average, and a compound carries its elements' errors in proportion.", "The states at the Fermi level are averaged over about 0.1 eV.", "A label such as Cu1 counts that element's sites, in the structure's order.", "The formation energy is relative to double hcp La, fcc Cu, fcc Au and grey Sn.", "Our list of phases has no other structure of this formula, so none was compared.", "r²SCAN puts grey tin, the reference for Sn, about 0.1 eV per atom too far below white tin, the metal (against the real difference in Mehl et al., arXiv:2010.07168). So a metal's formation energy can be about 0.1 eV too high for each Sn atom, as our fit to measured intermetallics also finds, with a wide scatter. That changes its energy above the hull only where elemental Sn is a competing phase."], "values": {"formation_energy_eV_per_atom": -0.538, "energy_above_hull_meV_per_atom": 5, "cohesive_energy_eV_per_atom": 4.14, "band_gap_eV": 0.0, "states_at_fermi_level_per_eV_per_atom": 0.37, "unenhanced_sommerfeld_coefficient_mJ_per_K2_per_mol_of_atoms": 0.86, "density_g_per_cm3": 8.54, "volume_Å3_per_atom": 22.18, "magnetic_order": "none", "formation_energy_with_spin_orbit_eV_per_atom": -0.542, "band_gap_with_spin_orbit_eV": 0.0, "states_at_fermi_level_with_spin_orbit_per_eV_per_atom": 0.37, "dimensions_of_bonding": 3, "is_polar": false, "nearest_neighbours_Å": {"Cu–Sn": 2.53, "Au–Sn": 2.7, "La–Sn": 3.43}, "neighbours": {"La": "8 Sn (4 at 3.43 and 4 at 3.55 Å), 6 Cu (2 at 3.47 and 4 at 3.50 Å) and 2 Au at 3.47 Å [1 more Sn at 4.06 Å]", "Cu1": "4 Sn at 2.70 Å, 4 Au at 3.22 Å and 4 La at 3.47 Å", "Cu2": "5 Sn (1 at 2.53 and 4 at 2.66 Å) and 4 La at 3.50 Å", "Au": "4 Sn at 2.70 Å, 4 Cu at 3.22 Å and 4 La at 3.47 Å", "Sn1 and Sn2": "4 Cu at 2.66 Å, 4 Sn at 3.22 Å and 4 La at 3.55 Å [distorted cuboctahedron]", "Sn3": "3 Cu (1 at 2.53 and 2 at 2.70 Å), 2 Au at 2.70 Å and 4 La at 3.43 Å [1 more La at 4.06 Å]"}, "lowest_mixture_of_other_formulas": [{"formula": "LaCu2Sn2", "space_group": "P4/nmm", "share_of_atoms": 0.75, "formation_energy_eV_per_atom": -0.501, "structure_is_from": "the Materials Project"}, {"formula": "LaAu2Sn2", "space_group": "P2_1/m", "share_of_atoms": 0.25, "formation_energy_eV_per_atom": -0.669, "structure_is_from": "our own calculations"}], "energy_above_that_mixture_meV_per_atom": 5}, "structure": {"cell": {"a": 4.556, "c": 10.686}, "sites": [["La", "2g", 0, 0.5, 0.2448], ["Cu", "1a", 0, 0, 0], ["Cu", "2g", 0, 0.5, 0.6276], ["Au", "1b", 0.5, 0.5, 0], ["Sn", "1c", 0.5, 0.5, 0.5], ["Sn", "1d", 0, 0, 0.5], ["Sn", "2g", 0, 0.5, 0.8648]], "relaxed_in": "r²SCAN", "before_relaxation": {"source": "a calculated one from the Alexandria database", "space_group": "P-4m2", "cell": {"a": 4.568, "c": 10.845}, "sites": [["La", "2g", 0, 0.5, 0.2452], ["Cu", "1a", 0, 0, 0], ["Cu", "2g", 0, 0.5, 0.6294], ["Au", "1b", 0.5, 0.5, 0], ["Sn", "1c", 0.5, 0.5, 0.5], ["Sn", "1d", 0, 0, 0.5], ["Sn", "2g", 0, 0.5, 0.8639]]}}, "notes_on_the_results": {"notes": ["No lower state came from starting with parallel or opposed spins."]}, "run_times": {"relaxation_and_ground_state": ["The learned potential PET-MAD, first guess at the structure, which DFT may not use (10 atoms): 15 s on 4 vCPUs (AMD EPYC).", "r²SCAN single point, 9 runs: from 13 s (10 atoms, 144 k-points, light settings) to 62 s (20 atoms, 72 k-points, spin-polarised, light settings) on 4 vCPUs (AMD EPYC), summing to 4.5 min.", "r²SCAN single point, 2 runs (20 atoms, 72 k-points, spin-polarised, light settings): 25 to 28 s each on 16 vCPUs (AMD EPYC).", "r²SCAN relaxation (10 atoms, 192 k-points, 5 steps): 13 s on 16 vCPUs (AMD EPYC).", "r²SCAN single point with band energies (10 atoms, 196 k-points, bands at 121 k-points): 15 s on 16 vCPUs (AMD EPYC).", "r²SCAN single point with density of states (10 atoms, 147 k-points, 1,176-point k-mesh for the density of states): 15 s on 16 vCPUs (AMD EPYC).", "r²SCAN+SOC single point with density of states (10 atoms, 147 k-points, 1,176-point k-mesh for the density of states): 49 s on 16 vCPUs (AMD EPYC).", "Together these used 58 vCPU-minutes."]}}